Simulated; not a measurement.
{"material": "P6₃/mmc Ti₂AlC(0001) on P4₂/mnm CoGa₃(111)", "family": "joints between two conductors", "design": {"substrate": "CoGa3", "film": "Ti2AlC", "fit": 1}, "method": "One abrupt interface between two stoichiometric slabs in vacuum, at 0 K, with the film strained to the substrate. Indices are on the axes of each space group's standard setting. Each crystal was relaxed beforehand in r²SCAN+rVV10 in VASP. The learned potential PET-MAD ranked its faces and endings, and with D3 chose the arrangement, and but for magnetic metals and some other magnets set the film's thinning and inner displacements and each slab's far face, which DFT holds as they are. r²SCAN+rVV10 in our DFT code (PAW, 480 eV, dipole correction) relaxed up to 6 Å on each side of the interface, and the same atoms of each slab alone, for up to three pairs of endings. The values are those of the pair with the highest work of separation less the cost of its two cuts, which is the potential's less what the bare slabs gain in DFT.", "check_against_measurements": {"summary": "The works were compared with published values for 30 pairs. The 6 pairs of solid elements, whose values rest on estimated surface energies, were 0.27 J/m² off (root mean square), but the 24 of a metal on a carbide, nitride or boride, mostly measured as liquid drops and then raised by 28% (the median by which the solid metals' calculated surface energies exceed their liquids' measured surface tensions), were 1.3 J/m² too high on average, and their differences hardly beat predicting none (1.15 against 1.26 J/m²). The work functions of 41 faces, nearly all of elements, were 0.31 eV off, and 0.11 eV too low on average. Works between other compounds, and the distance, are unchecked. About a fifth of the library was added after this comparison: most of its magnets, ordered alloys and semimetals, every crystal of over 24 atoms, and those with Pr, Nd or a noble gas.", "properties": {"work of separation": {"bar": "missed, with an error in a change of 1.18 J/m², against a bar of 0.45 and 1.44 for predicting no change", "least_change_taken_as_resolved": "1.45 J/m²"}, "contact potential": {"bar": "missed, with an error in a change of 0.41 eV, against a bar of 0.30 and 0.82 for predicting no change", "least_change_taken_as_resolved": "0.45 eV"}}}, "warnings": ["Nothing tests how far the two crystals would react in time, or whether this interface could be grown. Other faces, endings or oxygen contents can give very different values."], "caution": "Some of these results are doubtful; see the notes after them.", "substrate": {"formula": "CoGa3", "space_group": "P4_2/mnm", "lattice_lengths_A": [6.161, 6.161, 6.355], "face": "(111)", "cells_in_the_ending": 1, "outer_planes_before_relaxing": "Ga₃, Ga at 0.3 Å, CoGa₂ at 1.1 Å, Co₂Ga₃ at 1.9 Å", "on_the_relaxed_bare_face": "each element's outermost atom lies at a depth of 0.0 Å for Ga and 1.5 Å for Co", "bare_work_function_eV": 4.43}, "film": {"formula": "Ti2AlC", "space_group": "P6_3/mmc", "lattice_lengths_A": [3.052, 3.052, 13.682], "face": "(0001)", "cells_in_the_ending": 1, "outer_planes_before_relaxing": "Ti, C at 1.1 Å, Ti at 2.3 Å", "on_the_relaxed_bare_face": "each element's outermost atom lies at a depth of 0.0 Å for Ti, 1.2 Å for C and 4.7 Å for Al", "note": "The lattice lengths are the unstrained crystal's, and the bare levels the strained film's.", "bare_work_function_eV": 4.73}, "fit": "9 cells of Ti₂AlC(0001) on 1 of CoGa₃(111), with [2-1-10] along [1-10], in 67.1 Å² and 136 atoms; the film is strained by −2.8% and −4.8% in the plane and +2.1% along its normal", "values": {"work_of_separation_J_per_m2": 3.87, "shortest_distance_across_A": 2.58, "contact_potential_eV": 0.3}, "standard_errors": {"work_of_separation_J_per_m2": 0.02, "contact_potential_eV": 0.1, "shortest_distance_across_A": 0.08}, "definitions": {"work_of_separation_J_per_m2": "The energy to part the interface into two relaxed slabs, with the film still strained.", "shortest_distance_across_A": "The shortest distance between an atom of the substrate and one of the film.", "contact_potential_eV": "The film's work function less the substrate's, on the bare faces that join.", "standard_errors": "Rough allowances for tied endings, a field in a slab, charge in r²SCAN's bands or a semimetal's gap on the k-mesh. They aren't statistical, and leave out the method's own error."}, "search": ["the learned potential PET-MAD, with D3's dispersion, relaxed 96 placings of 6 pairs of endings, and has a work of separation of 4.20 J/m² for this one", "CoGa₃ ends, before relaxing and in one cell of its face, in Ga₃, Ga at 0.3 Å, CoGa₂ at 1.1 Å, Co₂Ga₃ at 1.9 Å", "Ti₂AlC ends, before relaxing and in one cell of its face, in Ti, C at 1.1 Å, Ti at 2.3 Å"], "other_endings": ["in the same DFT with CoGa₃ ending in CoGa₂, Co₂Ga₃ at 0.9 Å, Ga at 1.1 Å, CoGa₂ at 1.8 Å, which ranks 0.05 J/m² behind: contact potential +0.09 eV and work of separation 3.83 J/m², with a bare work function of 4.64 eV for CoGa₃ and Ti–Co nearest across (its joined cell's furthest atom, of Ga, moved 1.11 Å)", "in the same DFT with CoGa₃ ending in Ga₂, CoGa₂ at 1.0 Å, Co₂Ga₃ at 1.8 Å, Ga at 2.0 Å (the cut goes through a plane of Ga₄, and leaves it partly filled, with Ga₂), which ranks 0.15 J/m² behind: contact potential +0.23 eV and work of separation 3.80 J/m², with a bare work function of 4.50 eV for CoGa₃ and Ti–Ga nearest across (its joined cell's furthest atom, of Ga, moved 1.98 Å; less sure, for a rearranged joined cell and a rearranged bare slab)", "another pair of endings ties with the first, in this ranking or in the potential's alone, so its values could have come first"], "bonding": "shortest distance across 2.58 Å (Ti–Ga, the film's atom first); contacts within 1.17 times their covalent radii and 0.7 Å of both atoms' shortest: Ti–Ga 35.8 per nm² at 2.58–3.04 Å, Ti–Co 4.5 per nm² at 2.81–3.10 Å", "structure": {"cell_A": [[8.713, 0.0, 0.0], [4.356, 7.705, 0.0], [0.0, 0.0, 40.32]], "symbols": "Ga Ga Co Ga Co Co Ga Ga Ga Co Ga Ga Ga Ga Ga Ga Ga Ga Co Ga Co Co Ga Ga Ga Co Ga Ga Ga Ga Ga Ga Ga Ga Co Ga Co Co Ga Ga Ga Co Ga Ga Ga Ga Ga Ga Ga Ga Co Ga Co Co Ga Ga Ga Co Ga Ga Ga Ga Ga Ga Al Ti C Ti Al Ti C Ti Al Ti C Ti Al Ti C Ti Al Ti C Ti Al Ti C Ti Al Ti C Ti Al Ti C Ti Al Ti C Ti Al Ti C Ti Al Ti C Ti Al Ti C Ti Al Ti C Ti Al Ti C Ti Al Ti C Ti Al Ti C Ti Al Ti C Ti Al Ti C Ti", "substrate_atoms": 64, "positions_from_the_learned_potential_A": [[5.74, 3.4, 6.83], [2.98, 3.41, 6.83], [4.36, 1.48, 7.0], [8.71, 6.75, 7.15], [9.99, 4.72, 7.74], [7.43, 4.72, 7.74], [6.59, 0.8, 7.28], [2.12, 0.8, 7.28], [8.72, 2.71, 7.6], [8.71, 0.44, 8.26], [11.73, 6.14, 8.33], [5.7, 6.13, 8.34], [4.35, 1.73, 9.24], [6.55, 3.49, 9.43], [2.16, 3.5, 9.44], [8.71, 5.34, 9.6], [1.37, 0.91, 10.17], [7.34, 0.91, 10.17], [4.36, 6.61, 10.5], [4.36, 4.31, 10.94], [5.71, 2.28, 11.22], [3.0, 2.28, 11.22], [6.53, 6.14, 11.15], [10.89, 6.14, 11.15], [4.36, 0.28, 11.45], [8.71, 5.69, 11.88], [7.39, 3.65, 12.12], [10.03, 3.65, 12.12], [4.36, 7.01, 12.83], [2.18, 1.07, 13.0], [6.53, 1.07, 13.0], [4.36, 2.84, 13.17], [10.03, 6.21, 13.88], [7.39, 6.21, 13.88], [8.71, 4.16, 14.11], [8.71, 1.87, 14.58], [5.71, 7.55, 14.8], [11.72, 7.55, 14.8], [2.18, 3.69, 14.8], [6.53, 3.69, 14.8], [4.36, 5.5, 14.99], [4.36, 3.18, 15.48], [2.96, 1.18, 15.88], [5.75, 1.18, 15.88], [8.71, 4.63, 16.3], [11.13, 6.4, 16.73], [6.28, 6.4, 16.74], [8.71, 0.54, 16.93], [5.76, 3.6, 17.44], [2.95, 3.61, 17.44], [4.36, 1.72, 17.76], [8.71, 7.13, 17.8], [10.02, 5.06, 18.15], [7.4, 5.06, 18.15], [6.1, 1.05, 19.57], [2.61, 1.05, 19.57], [8.71, 2.79, 18.26], [8.71, 0.59, 19.45], [11.6, 6.28, 19.57], [5.83, 6.28, 19.58], [4.36, 3.04, 19.8], [6.92, 3.65, 19.92], [10.51, 3.65, 19.92], [8.72, 5.85, 19.96], [7.26, 3.54, 33.49], [5.81, 2.67, 31.22], [5.81, 4.38, 30.03], [7.26, 3.52, 28.85], [5.81, 2.66, 26.57], [7.26, 3.52, 24.29], [5.79, 4.38, 23.13], [5.8, 2.66, 22.0], [10.17, 3.54, 33.49], [8.71, 2.67, 31.22], [8.71, 4.38, 30.03], [10.17, 3.52, 28.85], [8.71, 2.66, 26.57], [10.16, 3.52, 24.29], [8.71, 4.37, 23.11], [8.71, 2.68, 21.86], [4.36, 3.54, 33.49], [2.9, 2.67, 31.22], [2.9, 4.38, 30.03], [4.36, 3.52, 28.85], [2.9, 2.66, 26.57], [4.36, 3.52, 24.31], [2.92, 4.38, 23.13], [2.92, 2.66, 22.0], [5.81, 0.97, 33.49], [4.36, 0.1, 31.22], [4.36, 1.81, 30.03], [5.81, 0.95, 28.85], [4.36, 0.09, 26.57], [5.82, 0.95, 24.29], [4.36, 1.8, 23.16], [4.36, 0.13, 21.89], [8.72, 0.97, 33.49], [7.26, 0.1, 31.22], [7.26, 1.81, 30.03], [8.71, 0.95, 28.85], [7.26, 0.09, 26.57], [8.71, 0.94, 24.26], [7.28, 1.8, 23.09], [7.27, 0.12, 21.86], [2.91, 0.97, 33.49], [1.45, 0.1, 31.22], [1.45, 1.81, 30.03], [2.9, 0.95, 28.85], [1.45, 0.09, 26.57], [2.89, 0.95, 24.29], [1.43, 1.81, 23.09], [1.44, 0.12, 21.86], [8.72, 6.1, 33.49], [7.26, 5.24, 31.22], [7.26, 6.95, 30.03], [8.71, 6.09, 28.85], [7.26, 5.23, 26.57], [8.71, 6.1, 24.28], [7.25, 6.97, 23.09], [7.24, 5.26, 21.98], [11.62, 6.1, 33.49], [10.17, 5.24, 31.22], [10.16, 6.95, 30.03], [11.62, 6.09, 28.85], [10.16, 5.23, 26.57], [11.63, 6.1, 24.27], [10.17, 6.97, 23.09], [10.19, 5.26, 21.98], [5.81, 6.1, 33.49], [4.36, 5.24, 31.22], [4.36, 6.95, 30.03], [5.81, 6.09, 28.85], [4.36, 5.23, 26.57], [5.8, 6.1, 24.27], [4.36, 6.94, 23.05], [4.36, 5.22, 21.85]], "relaxed_positions_A": [[5.74, 3.4, 6.83], [2.98, 3.41, 6.83], [4.36, 1.48, 7.0], [8.71, 6.75, 7.15], [9.99, 4.72, 7.74], [7.43, 4.72, 7.74], [6.59, 0.8, 7.28], [2.12, 0.8, 7.28], [8.72, 2.71, 7.6], [8.71, 0.44, 8.26], [11.73, 6.14, 8.33], [5.7, 6.13, 8.34], [4.35, 1.73, 9.24], [6.55, 3.49, 9.43], [2.16, 3.5, 9.44], [8.71, 5.34, 9.6], [1.37, 0.91, 10.17], [7.34, 0.91, 10.17], [4.36, 6.61, 10.5], [4.36, 4.31, 10.94], [5.71, 2.28, 11.22], [3.0, 2.28, 11.22], [6.53, 6.14, 11.15], [10.89, 6.14, 11.15], [4.36, 0.28, 11.45], [8.71, 5.69, 11.88], [7.39, 3.65, 12.12], [10.03, 3.65, 12.12], [4.36, 7.01, 12.83], [2.18, 1.07, 13.0], [6.53, 1.07, 13.0], [4.36, 2.84, 13.17], [10.03, 6.21, 13.88], [7.39, 6.21, 13.88], [8.71, 4.16, 14.11], [8.71, 1.87, 14.58], [5.71, 7.55, 14.8], [11.72, 7.55, 14.8], [2.18, 3.69, 14.8], [6.53, 3.69, 14.8], [4.36, 5.51, 15.02], [4.35, 3.18, 15.48], [2.96, 1.17, 15.9], [5.76, 1.17, 15.91], [8.71, 4.68, 16.29], [11.16, 6.43, 16.79], [6.26, 6.43, 16.79], [8.71, 0.57, 16.95], [5.77, 3.57, 17.45], [2.94, 3.57, 17.45], [4.36, 1.69, 17.79], [8.71, 7.09, 17.81], [10.03, 5.03, 18.15], [7.39, 5.03, 18.15], [6.08, 0.99, 19.6], [2.65, 0.98, 19.59], [8.69, 2.8, 18.17], [8.72, 0.64, 19.55], [11.63, 6.22, 19.63], [5.79, 6.22, 19.62], [4.34, 3.03, 19.85], [6.98, 3.58, 19.93], [10.41, 3.55, 19.92], [8.71, 5.84, 19.97], [7.27, 3.49, 33.54], [5.81, 2.62, 31.28], [5.81, 4.33, 30.09], [7.26, 3.47, 28.91], [5.81, 2.61, 26.63], [7.27, 3.48, 24.33], [5.79, 4.35, 23.17], [5.8, 2.62, 22.04], [10.17, 3.49, 33.54], [8.72, 2.62, 31.28], [8.72, 4.33, 30.09], [10.17, 3.47, 28.91], [8.71, 2.61, 26.63], [10.15, 3.48, 24.33], [8.71, 4.34, 23.15], [8.7, 2.63, 21.92], [4.36, 3.49, 33.54], [2.91, 2.62, 31.28], [2.91, 4.33, 30.09], [4.36, 3.47, 28.91], [2.91, 2.61, 26.63], [4.36, 3.49, 24.35], [2.91, 4.35, 23.16], [2.9, 2.62, 22.04], [5.81, 0.92, 33.54], [4.36, 0.06, 31.28], [4.36, 1.76, 30.09], [5.81, 0.9, 28.91], [4.36, 0.04, 26.63], [5.82, 0.91, 24.33], [4.35, 1.76, 23.19], [4.35, 0.09, 21.94], [8.72, 0.92, 33.54], [7.26, 0.06, 31.28], [7.26, 1.76, 30.09], [8.72, 0.9, 28.91], [7.26, 0.04, 26.63], [8.71, 0.9, 24.31], [7.27, 1.77, 23.14], [7.27, 0.08, 21.9], [2.91, 0.92, 33.54], [1.46, 0.06, 31.28], [1.46, 1.76, 30.09], [2.91, 0.9, 28.91], [1.45, 0.04, 26.63], [2.89, 0.91, 24.33], [1.43, 1.77, 23.14], [1.44, 0.08, 21.9], [8.72, 6.06, 33.54], [7.26, 5.19, 31.28], [7.26, 6.9, 30.09], [8.72, 6.04, 28.91], [7.26, 5.18, 26.63], [8.71, 6.06, 24.32], [7.25, 6.93, 23.13], [7.23, 5.21, 22.0], [11.62, 6.06, 33.54], [10.17, 5.19, 31.28], [10.17, 6.9, 30.09], [11.62, 6.04, 28.91], [10.17, 5.18, 26.63], [11.63, 6.06, 24.31], [10.17, 6.92, 23.13], [10.18, 5.21, 21.99], [5.81, 6.06, 33.54], [4.36, 5.19, 31.28], [4.36, 6.9, 30.09], [5.81, 6.04, 28.91], [4.36, 5.18, 26.63], [5.79, 6.06, 24.31], [4.35, 6.9, 23.08], [4.36, 5.18, 21.9]], "largest_force_eV_per_A": 0.022}, "notes_on_the_results": {"warnings": ["The joined cell has rearranged, moving an atom of Ga in CoGa₃ by 1.3 Å, and another search could end elsewhere."]}, "run_times": ["structure search with the learned potential PET-MAD and D3 (136 atoms): 414 s on 16 vCPUs (AMD EPYC).", "r²SCAN+rVV10 relaxation of a slab in our DFT code, 7 runs (64 to 136 atoms): 74 to 1,010 s each on 16 vCPUs (AMD EPYC, Intel Xeon).", "r²SCAN+rVV10 single point of a slab in our DFT code, 7 runs (64 to 136 atoms): 68 to 358 s each on 16 vCPUs (Intel Xeon)."]}